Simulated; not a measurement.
{"formula": "Ba3Pd2Ag2Zn4", "space_group": "P-3m1", "property": "Bader charges", "method": {"name": "r²SCAN, with Bader's analysis of the density", "program": "our DFT code", "known_error": "In our tests on over 100 crystals, our DFT code's and VASP's mean charges of an element differed by 0.01 e in the median, and by about 0.3 e at most, in perchlorates, where our DFT code's match a calculation with all the electrons."}, "notes": ["Sites are numbered by element in the order of the structure's list, and are given only where an element's atoms differ by 0.05 e or more.", "A Bader charge is not an oxidation state: in a salt it's usually smaller, and in an alloy it also counts how the atoms share the space.", "Our own script averages the atoms' charges, and gives any maximum of the density on a bond between two like atoms of a non-metal or metalloid to those atoms.", "Electrons between the atoms, as in an electride, count as an atom's unless the density has a maximum there."], "values": {"mean_charges_e": {"Ba": 1.23, "Pd": -1.09, "Ag": -0.63, "Zn": -0.07}, "charges_of_unlike_sites_e": {"Zn1": 0.01, "Zn2": -0.15}, "mean_basin_volumes_Å3": {"Ba": 28.5, "Pd": 30.4, "Ag": 28.8, "Zn": 21.8}}, "structure": {"cell": {"a": 4.516, "c": 16.474}, "sites": [["Ba", "1a", 0, 0, 0], ["Ba", "2c", 0, 0, 0.2763], ["Pd", "2d", "1/3", "2/3", 0.1368], ["Ag", "2d", "1/3", "2/3", 0.583], ["Zn", "2d", "1/3", "2/3", 0.4245], ["Zn", "2d", "1/3", "2/3", 0.8616]], "relaxed_in": "r²SCAN", "starting_structure": "a calculated one from the Alexandria database"}, "ground_state": {"method": "r²SCAN", "program": "our DFT code", "energy_above_hull_meV_per_atom": 116, "magnetic_order": "none"}, "run_times": {"this_property": ["Our DFT code, r²SCAN single point with Bader charges (11 atoms, 363 k-points): 57 s on 4 vCPUs (Intel Xeon)."]}}